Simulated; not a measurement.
{"formula": "C9H15GdO12", "space_group": "Cc", "property": "core-level shift in X-ray photoemission", "of": {"line": "O 1s", "reference": "IrO₂, in space group 136"}, "method": {"name": "r²SCAN without spin–orbit coupling, with a core electron taken out of one atom in a supercell of 148 atoms, and the valence electrons relaxed (ΔSCF). Our own script subtracts the reference crystal's result", "program": "VASP 6.6.1, with our DFT code and pydefect 0.10.1 for a charged supercell's images", "known_error": "Our only tests on magnets were ten lines of Fe, Co, Ni, NiO, Co₃Sn₂S₂, CuBi₂O₄ and VN (to which r²SCAN gives moments), of which divalent Cu's lay 1.5 eV below the measured one, and the others from 0.7 below to 0.4 above, while in ionic oxides without moments most lines were about 1 eV too high."}, "notes": ["The spins were started in the crystal's ferromagnetic order. The reference, IrO₂, is calculated with no moments allowed, so any shift includes what the moments themselves do.", "The hole leaves the supercell charged. The screening part includes a correction of +0.63 eV for its periodic images, with the electrons' permittivity of 2.5 to 3.4 that our DFT code gives in PBEsol.", "Counted from the valence band's top, as the known error's measurements of such crystals are too, a shift tells as much of that top as of the atom's charge. Counted from the Fermi level, as most spectra are, the line would lie higher by up to that top's real distance from the conduction band. The top is r²SCAN's, whose error differs between kinds of state, so a small shift between two crystals with unlike tops may be the functional's.", "The f states of Gd are treated as ordinary bands, without spin–orbit coupling or a correction for their correlation. If they lie at the valence band's top, the energy, which is counted from there, is less sure than usual.", "The sites of O are numbered as the structure lists them, and a value without a site is the mean over its atoms.", "A positive shift is a higher binding energy than the reference's. The initial-state part is from the level's depth in the ground state, and the screening part is positive where the hole is screened less well than in the reference. Satellites, vibrations and surfaces are left out.", "The level's depth is from the crystal's own cell, and the screening part from two runs of the supercell with the same settings, with the hole and without. There the hole's atom is a species of its own, and the others may have softer PAW files.", "The reference was calculated at its measured structure.", "The remaining notes are on the crystal's structure and ground state.", "The gap in r²SCAN+rVV10 is typically 20 to 30% too narrow, by our tests.", "r²SCAN+rVV10 can choose the wrong magnetic order, or give one to a crystal that really has none."], "caution": "The crystal's structure or ground state is in some doubt; see the notes after the results.", "values": {"binding_energy_from_the_valence_band_top_eV": 530.22, "binding_energy_shift_eV": 0.22, "initial_state_part_eV": -2.73, "screening_part_eV": 2.96, "binding_energy_from_the_valence_band_top_by_site_eV": {"O1": 529.71, "O2": 529.42, "O3": 530.82, "O4": 529.48, "O5": 529.55, "O6": 530.88, "O7": 529.36, "O8": 529.75, "O9": 531.0, "O10": 531.01, "O11": 530.74, "O12": 530.96}, "binding_energy_shift_by_site_eV": {"O1": -0.29, "O2": -0.58, "O3": 0.82, "O4": -0.52, "O5": -0.45, "O6": 0.88, "O7": -0.64, "O8": -0.25, "O9": 1.0, "O10": 1.01, "O11": 0.74, "O12": 0.96}, "initial_state_part_by_site_eV": {"O1": -2.79, "O2": -3.13, "O3": -2.55, "O4": -3.08, "O5": -2.94, "O6": -2.6, "O7": -3.18, "O8": -2.75, "O9": -2.47, "O10": -2.34, "O11": -2.7, "O12": -2.28}, "screening_part_by_site_eV": {"O1": 2.5, "O2": 2.55, "O3": 3.37, "O4": 2.56, "O5": 2.49, "O6": 3.48, "O7": 2.54, "O8": 2.5, "O9": 3.47, "O10": 3.35, "O11": 3.44, "O12": 3.24}, "counted_from": "the valence band's top", "reference_counted_from": "the Fermi level"}, "structure": {"cell": {"a": 11.049, "b": 17.7, "c": 7.022, "beta": 117.61}, "sites": [["Gd", "4a", 0.0006, 0.1679, -0.0012], ["H", "4a", 0.03, 0.0618, 0.3619], ["H", "4a", 0.1278, 0.2261, 0.723], ["H", "4a", 0.1552, 0.138, 0.7609], ["H", "4a", 0.1966, 0.1352, 0.47], ["H", "4a", 0.2385, 0.4914, 0.2981], ["H", "4a", 0.2423, 0.2168, 0.4515], ["H", "4a", 0.2824, 0.2481, 0.0891], ["H", "4a", 0.3543, 0.3985, 0.0473], ["H", "4a", 0.3435, 0.2913, 0.7369], ["H", "4a", 0.3795, 0.1103, 0.856], ["H", "4a", 0.3751, 0.4137, 0.7296], ["H", "4a", 0.3865, 0.1315, 0.356], ["H", "4a", 0.4295, 0.2208, 0.1396], ["H", "4a", 0.4355, 0.4695, 0.1838], ["H", "4a", 0.4628, 0.2323, 0.8178], ["C", "4a", 0.0667, 0.4407, 0.5834], ["C", "4a", 0.0699, 0.4227, 0.0885], ["C", "4a", 0.1346, 0.4917, 0.1693], ["C", "4a", 0.1347, 0.3661, 0.6564], ["C", "4a", 0.1471, 0.3504, 0.1778], ["C", "4a", 0.2224, 0.0091, 0.1615], ["C", "4a", 0.3663, 0.0104, 0.3394], ["C", "4a", 0.4325, 0.0577, 0.9208], ["C", "4a", 0.4361, 0.0781, 0.4219], ["O", "4a", 0.0647, 0.3071, 0.5792], ["O", "4a", 0.1003, 0.2911, 0.0678], ["O", "4a", 0.1528, 0.1853, 0.8306], ["O", "4a", 0.1638, 0.0706, 0.0864], ["O", "4a", 0.1673, 0.0551, 0.5944], ["O", "4a", 0.1696, 0.1802, 0.3795], ["O", "4a", 0.2548, 0.3532, 0.354], ["O", "4a", 0.2605, 0.364, 0.7905], ["O", "4a", 0.3786, 0.253, 0.19], ["O", "4a", 0.3968, 0.2587, 0.6889], ["O", "4a", 0.4211, 0.4153, 0.1903], ["O", "4a", 0.4543, 0.4306, 0.7126]], "relaxed_in": "r²SCAN+rVV10", "starting_structure": "a measured one from the Crystallography Open Database"}, "ground_state": {"method": "r²SCAN+rVV10", "program": "our DFT code", "energy_above_hull_meV_per_atom": 69, "magnetic_order": "ferromagnetic", "kind_of_order_is_decided_in_this_method": false}, "notes_on_the_results": {"notes": ["The remaining notes are on the crystal's structure and ground state.", "The magnetic order is undecided, since the lowest states are too close to rank with confidence."]}, "run_times": {"this_property": ["Our DFT code, PBEsol DFPT permittivity and Born charges with their ground state (74 atoms, 16 k-points, further k-points of its own for the field's response, spin-polarised): 3.0 min on 16 vCPUs (Intel Xeon).", "pydefect, image-charge correction: 2 s on 4 vCPUs (AMD EPYC).", "Its runs, timed or not, include those on its reference."]}}